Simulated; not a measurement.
{"formula": "CsNH2SO3", "space_group": "P2_1/c", "property": "electric field gradients and quadrupole couplings", "method": {"name": "r²SCAN", "program": "dft", "known_error": "In our tests on 74 crystals, 83 quadrupole couplings of various elements lay typically 10% from the measured ones, and within 25% four times in five, though small ones can be far off."}, "notes": ["The gradients are for atoms at rest. Vzz is the tensor's principal value of largest size. A coupling is the size of eQVzz/h, for the isotope's tabulated quadrupole moment Q (Stone, IAEA, INDC(NDS)-0833, 2021). A site's number counts its element's sites in the structure's order.", "Our tests had no ²H, and no ¹⁴N in a molecule. Where water or a CH₃, NH₃ or NH₄ group turns, a measured coupling is an average, and can be far smaller.", "The remaining notes are on the crystal's structure and ground state.", "The gap in r²SCAN is typically 20 to 30% too narrow, by our tests."], "caution": "The crystal's structure or ground state is in some doubt; see the notes after the results.", "structure": {"cell": {"a": 8.231, "b": 7.61, "c": 8.431, "beta": 116.14}, "sites": [["Cs", "4e", 0.1846, 0.1449, 0.4433], ["N", "4e", 0.3573, 0.5325, 0.6443], ["H", "4e", 0.3663, 0.6084, 0.7481], ["H", "4e", 0.4841, 0.0104, 0.1693], ["S", "4e", 0.277, 0.6509, 0.4605], ["O", "4e", 0.105, 0.7209, 0.4431], ["O", "4e", 0.2581, 0.525, 0.3218], ["O", "4e", 0.4064, 0.7089, 0.9764]], "relaxed_in": "r²SCAN", "starting_structure": "a measured one from the Crystallography Open Database"}, "values": {"sites": {"Cs": {"Vzz_1e21_V_per_m2": 3.87, "asymmetry": 0.71, "isotope": "133Cs", "quadrupole_coupling_size_MHz": 0.321, "highest_NQR_line_MHz": 0.065}, "N": {"Vzz_1e21_V_per_m2": -8.63, "asymmetry": 0.4, "Vzz_axis": "at 67° to the line to its nearest atom, an H", "isotope": "14N", "quadrupole_coupling_size_MHz": 4.26, "highest_NQR_line_MHz": 3.63}, "H1": {"Vzz_1e21_V_per_m2": 3.13, "asymmetry": 0.14, "isotope": "2H", "quadrupole_coupling_size_MHz": 0.217, "highest_NQR_line_MHz": 0.17}, "H2": {"Vzz_1e21_V_per_m2": 3.26, "asymmetry": 0.15, "isotope": "2H", "quadrupole_coupling_size_MHz": 0.225, "highest_NQR_line_MHz": 0.178}, "S": {"Vzz_1e21_V_per_m2": 2.34, "asymmetry": 0.27, "isotope": "33S", "quadrupole_coupling_size_MHz": 3.92, "highest_NQR_line_MHz": 1.99}, "O1": {"Vzz_1e21_V_per_m2": 12.7, "asymmetry": 0.16, "isotope": "17O", "quadrupole_coupling_size_MHz": 7.86, "highest_NQR_line_MHz": 2.35}, "O2": {"Vzz_1e21_V_per_m2": 12.8, "asymmetry": 0.14, "isotope": "17O", "quadrupole_coupling_size_MHz": 7.91, "highest_NQR_line_MHz": 2.36}, "O3": {"Vzz_1e21_V_per_m2": 12.8, "asymmetry": 0.12, "isotope": "17O", "quadrupole_coupling_size_MHz": 7.91, "highest_NQR_line_MHz": 2.37}}}, "ground_state": {"method": "r²SCAN", "program": "dft", "energy_above_hull_meV_per_atom": 60, "magnetic_order": "none"}, "notes_on_the_results": {"notes": ["By Löwdin's projections, N's p orbital along the axis of Vzz holds 1.73 electrons, and the two across it 1.29 each on average. These counts move charge from anions to cations, so they compare only between sites with like neighbours, and to about 0.03 electron. In our tests such counts followed large changes of a gradient, but not always those of about 10%.", "The remaining notes are on the crystal's structure and ground state.", "Learned potentials relaxed some other structures of this formula and put them higher, and DFT didn't calculate them, so one may still be lower."]}, "run_times": {"this_property": ["r²SCAN single point with electric field gradients (32 atoms, 90 k-points): 14 s on 16 vCPUs (AMD EPYC).", "r²SCAN single point (32 atoms, 90 k-points): 18 s on 16 vCPUs (AMD EPYC).", "Together these used 8.5 vCPU-minutes."]}}